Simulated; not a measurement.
{"formula": "RbSnBrCl2", "space_group": "P2_1/m", "property": "Mössbauer parameters", "of": {"nucleus": "119Sn"}, "method": {"name": "r²SCAN+rVV10", "program": "dft", "known_error": "In our tests its isomer shifts missed 27 measured ones by 0.12 mm/s on average, and its splittings were typically a quarter off, and too large for tin(II)."}, "notes": ["The parameters are for atoms at rest. Velocities are for the γ ray of 23.87 keV. The splitting has the sign of eQVzz, for the excited level's tabulated quadrupole moment Q of −132 mb (Stone, IAEA, INDC(NDS)-0833, 2021).", "The isomer shift is against CaSnO₃ or SnO₂, from the density at the nucleus by a straight line that is fitted to the measured shifts of 27 sites. How well it ranks similar crystals hasn't been tested.", "Spin–orbit coupling is left out, which can move the gradients at and beside Sn. In our tests it moved some heavy elements' by next to nothing, and Bi's in Bi₂Se₃ by over half.", "The remaining notes are on the crystal's structure and ground state.", "The gap of a halide in r²SCAN+rVV10 is typically 25 to 35% too narrow, by our tests."], "values": {"sites": {"Sn": {"isomer_shift_mm_per_s": 3.32, "quadrupole_splitting_mm_per_s": 1.42, "Vzz_1e21_V_per_m2": -17.0, "asymmetry": 0.2, "Vzz_axis": "along c"}}}, "structure": {"cell": {"a": 5.971, "b": 7.034, "c": 8.019, "beta": 104.9}, "sites": [["Rb", "2e", 0.1791, 0.25, 0.3106], ["Sn", "2e", 0.4022, 0.25, 0.8896], ["Br", "2e", 0.8509, 0.25, 0.8696], ["Cl", "4f", 0.3056, 0.5059, 0.6689]], "relaxed_in": "r²SCAN+rVV10", "starting_structure": "a calculated one, made by putting other elements into a structure from the Materials Project or the Crystallography Open Database and relaxing it with the learned potential PET-OMat"}, "ground_state": {"method": "r²SCAN+rVV10", "program": "dft", "energy_above_hull_meV_per_atom": 12, "magnetic_order": "none"}, "notes_on_the_results": {"notes": ["By Löwdin's projections, Sn's valence shell holds 1.79 s and 1.62 p electrons, of which the p orbital along the axis of Vzz holds 0.68 electrons, and the two across it 0.47 each on average. These counts move charge from anions to cations, so they compare only between sites with like neighbours, and to about 0.03 electron. In our tests such counts followed large changes of a gradient, but not always those of about 10%. In a few test crystals an s electron was worth about +3.6 mm/s of shift, and a p electron −0.4."]}, "run_times": {"this_property": ["r²SCAN+rVV10 single point with electric field gradients (10 atoms, 120 k-points): 6 s on 16 vCPUs (Intel Xeon).", "r²SCAN+rVV10 single point (10 atoms, 120 k-points): 9 s on 16 vCPUs (Intel Xeon).", "Together these used 4.0 vCPU-minutes."]}}